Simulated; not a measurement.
{"formula": "Ta2FeRh9", "space_group": "P4/mmm", "property": "magnetocrystalline anisotropy and orbital moments", "method": {"name": "r²SCAN with spin–orbit coupling, in the projected form, by second variation, summed by tetrahedra", "program": "dft", "known_error": "On 20 ferromagnetic metals in our tests, given their measured structures and orders, it had the measured easy direction for 16 and the anisotropy constant within a factor of two for 10, but another order can reverse its sign. r²SCAN has no unique form for spins that can tilt. On 60 random magnets with small cells, in the DFT code but with smearing, older PAW data and coarser k-meshes, the spin–orbit part in its multicollinear form, which we trust less, differed from the projected form's by a median of 21%, and had the other sign for 6. In the projected form, second variation came within 10% of self-consistent runs for 56 of the 58 of those that had both."}, "notes": ["These values belong to the calculated collinear order, which may well not be the real one, and another order would have others.", "The anisotropy is for 0 K, and includes the dipolar energy. We haven't tested the orbital moments against measurements.", "An element's sites are numbered as they come in the structure.", "The remaining notes are on the crystal's structure and ground state.", "r²SCAN puts the magnetic metals Cr, Fe and Co too low in energy beside many of their compounds, so one that has been made can seem unstable, most of all where that element is among its competing phases.", "r²SCAN can give a metal moments that are too large, or that the real one lacks, and can choose the wrong order."], "caution": "Some of these results are doubtful; see the notes after them.", "structure": {"cell": {"a": 3.844, "c": 11.478}, "sites": [["Ta", "2g", 0, 0, 0.3292], ["Fe", "1a", 0, 0, 0], ["Rh", "1c", 0.5, 0.5, 0], ["Rh", "2e", 0, 0.5, 0.5], ["Rh", "2h", 0.5, 0.5, 0.3324], ["Rh", "4i", 0, 0.5, 0.1637]], "relaxed_in": "r²SCAN", "starting_structure": "a calculated one from the Alexandria database"}, "values": {"anisotropy_constant_MJ_per_m3": -0.039, "anisotropy_energy_meV_per_magnetic_atom": -0.041, "easy_plane_at_right_angles_to": "c", "direction_is_clear_of_the_k_point_error": false, "spin_magnetisation_T": 0.27, "orbital_moments_μB": {"spins along c": {"Fe": 0.069, "Rh4": 0.006}, "spins along a": {"Fe": 0.068, "Rh4": 0.007}}}, "ground_state": {"method": "r²SCAN", "program": "dft", "energy_above_hull_meV_per_atom": 11, "magnetic_order": "ferromagnetic", "kind_of_order_is_decided_in_this_method": false}, "notes_on_the_results": {"notes": ["Spin–orbit coupling is added to the collinear state by second variation. In r²SCAN the spin moments within atomic spheres are Fe 3.43, Rh1 0.20, Rh4 0.15 μB.", "The spins come out lying in the plane at right angles to c. Along c they cost 0.041 meV per magnetic atom more, so K = −0.0388 MJ/m³, to within about 0.0317 from the k-points and how they are summed. K is too near its error, so which direction is easier isn't settled.", "In meV per magnetic atom, the energy along a less that along c is made of −0.016 from spin–orbit coupling in second variation with smearing, +0.035 from removing the smearing and −0.060 from the dipolar fields between the atoms (without a sample's shape). Half the change in each element's spin–orbit energy is Ta +0.147, Fe +0.014, Rh −0.183. That splits what two elements cause together equally between them, and would add up to the first part if second order were exact. The shares leave out what removing the smearing adds, so they are at best a rough guide to which element causes the anisotropy.", "Orbital moments are means over a site's atoms, projected on orthogonalised (Löwdin) atomic orbitals, in second variation, and positive where parallel to the atom's spin.", "The anisotropy field 2|K|/M would be 0.361 T, but no field, magnetic hardness or energy product is given as a value, since K's sign isn't settled.", "The elements' parts nearly cancel, so second variation may be far off a self-consistent result.", "The dipolar part is summed over the spin density of the run without spin–orbit coupling. It leaves out each atom's field on itself, taking an atom to be all the points that lie nearest to it.", "In its projected form, r²SCAN sees the spin density only along the direction that is being tested, so a tilt of the spins away from that direction has no exchange field.", "The finest k-mesh has 2,304 points. The directions' energies are summed on it by tetrahedra, which have no smearing but converge more slowly with the k-mesh. The density, the spin and orbital moments and the elements' shares have a Gaussian smearing of 0.1 eV. The PAW data and the cutoff, of 561 eV, are the defaults of the DFT code.", "The remaining notes are on the crystal's structure and ground state.", "The magnetic order is undecided, since the lowest states are too close to rank with confidence."]}, "run_times": {"this_property": ["r²SCAN single point (12 atoms, 288 k-points, spin-polarised): 42 s on 4 vCPUs (Intel Xeon).", "NumPy and SciPy, dipolar sum over the spin density: 6 s on 4 vCPUs (Intel Xeon).", "r²SCAN single point with force-theorem magnetic anisotropy, continued from the converged state (12 atoms, 288 k-points, 2,304-point k-mesh for the non-self-consistent bands, spin-polarised): 6.4 min on 4 vCPUs (Intel Xeon).", "Together these used 29 vCPU-minutes."]}}